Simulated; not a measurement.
{"material": "amorphous Ga₂O₃ on monolayer WSe₂", "family": "amorphous insulators on monolayer channels", "design": {"channel": "WSe2", "host": "Ga", "guest": null, "share": 0.5, "nitrogen": 0}, "what": "band alignment of amorphous Ga₂O₃ and monolayer WSe₂, as the mean of 15 stacks", "method": "A stack is periodic, with one perfect trigonal prismatic sheet of 12 formula units between the two faces of a film of the insulator. The film was melted and quenched alone by the learned potential PET-MAD, with every mass set to 25 u, and four hydrogens on each face, which extra anions balance (two H₂O in an oxide). Restraints kept it within 21 Å, the anions apart, and each hydrogen on an anion near its face. That potential, with D3's dispersion, laid the sheet on the film and set the stack's height. Then r²SCAN+rVV10 relaxed its atoms for up to about eight steps at Γ, and r²SCAN at one other k-point lined up the sheet and the film's middle by the potentials at their atoms. The insulator's edges are medians over 6 cells of the glass alone, which PET-MAD quenched and r²SCAN relaxed. They are from PBE0 with 1/ε∞ of exact exchange, in one snapshot of PET-MAD's zero-point and 300 K vibrations. The sheet is cut from the 2H crystal, as r²SCAN+rVV10 relaxes that. Its edges are the free sheet's in HSE06, each moved as spin–orbit coupling moves r²SCAN's. The code is our DFT code, but for the crystal, the spin–orbit shifts and the glass's ε∞, which are VASP's. The optical permittivity is from r²SCAN in VASP.", "check_against_measurements": {"summary": "This method failed its check, against 20 barriers for holes by photoemission on MoS₂ and WS₂ of one or more layers. A change of insulator was 1.31 eV off (root mean square), where 0.5 was allowed and predicting no change gives 1.28. The values were 1.0 eV off, and the worst, one each of TiO₂ and ZnO, 2.5 eV. Three changes of channel on silica were 0.95 eV off, against 0.57. Six conduction edges by internal photoemission were from 0.4 eV too low to 1.4 eV too high. These figures are from before hydrogen was tethered to the anions in the melt. The channel's gap, which the barrier for electrons subtracts, is unchecked, as are the density, the permittivity and the bonds.", "properties": {}}, "caveats": ["The barriers rest on the dipoles of the film's faces, which the potential and the assumed amount of hydrogen set, and the standard errors leave that out. The potential feels no long-range field, and nothing keeps a film unpolarised. So a stack's barriers are for the film's middle, between faces whose own can differ by 2 eV. An insulator that is grown on a sheet may meet it quite differently, and its screening of the sheet's gap isn't included.", "A stack has a gap if r²SCAN gives it over 0.3 eV at its one k-point. The others are averaged in, and the mean is unsound if they are the majority.", "By our own rule, a cell is partly crystallised if its cations' strongest Bragg peak is over half a perfect crystal's. Glassy ones have 0.15 to 0.4 of it, and some lie between.", "The hybrid's gaps of these glasses can miss those of real films by about 2 eV either way. Silica's is 9.9 eV against a measured 8.9 (Afanas'ev and Stesmans, 2000).", "The quick quench leaves defects in some films, such as molecules of water, or silicon with under four anions."], "percent_of_stacks_with_a_gap": 100.0, "channel_gap_ev": 1.763, "values": {"electron_barrier_ev": -0.771, "hole_barrier_ev": 3.694, "insulator_gap_ev": 4.686, "density_g_cm3": 4.987, "optical_permittivity": 3.396}, "standard_errors_of_sampling": {"electron_barrier_ev": 0.117, "hole_barrier_ev": 0.102, "insulator_gap_ev": 0.081, "density_g_cm3": 0.094, "optical_permittivity": 0.054}, "standard_deviation_between_stacks_ev": 0.384, "with_the_glass_edges_from": {"r2scan": {"electron_barrier_ev": -1.529, "hole_barrier_ev": 2.339}, "hse06": {"electron_barrier_ev": -1.178, "hole_barrier_ev": 3.143}, "dielectric_dependent_pbe0_at_rest": {"electron_barrier_ev": -0.7, "hole_barrier_ev": 3.847}}, "partly_crystallised_but_counted_with_the_rest": {"stacks": "0 of 15", "cells_of_the_glass": "0 of 6"}, "estimate_for_four_sheets": {"how": "No such stack was calculated. Four free sheets' edges are placed by the potentials at their outermost sheet's atoms, in the monolayer's line-up. They are from a 6×6 k-mesh, which can widen the gap by about 0.1 eV.", "electron_barrier_ev": -0.655, "hole_barrier_ev": 3.751, "channel_gap_ev": 1.59}, "definitions": "The barrier for holes is the channel's valence edge less the insulator's, and that for electrons is the insulator's conduction edge less the channel's. By our own rule, the glass's valence edge passes over one filled level for every 20 anions, which in oxides usually puts it 0.2 to 0.7 eV under the highest, and with nitrogen can put it further. Its conduction edge passes over up to as many empty levels that are spread over fewer than ten atoms.", "run_times": ["r²SCAN and HSE06 on the channel in our DFT code, 2 runs (3 to 12 atoms): 24 to 45 s each on 16 vCPUs (AMD EPYC, Intel Xeon).", "melt, quench and vibrations of the glass with PET-MAD, 6 runs (125 atoms): 2,142 to 2,286 s each on 4 vCPUs (AMD EPYC).", "r²SCAN relaxation of the glass in our DFT code, 6 runs (125 atoms): 135 to 645 s each on 16 vCPUs (AMD EPYC, Intel Xeon).", "levels of the glass in our DFT code, once with HSE06 and twice with dielectric-dependent PBE0, 6 runs (125 atoms): 434 to 827 s each on 16 vCPUs (AMD EPYC).", "melt and quench of the film with PET-MAD, 16 runs (157 atoms): 2,646 to 3,785 s each on 4 vCPUs (AMD EPYC).", "relaxation of the sheet on the film with PET-MAD and D3, 16 runs (193 atoms): 417 to 870 s each on 4 vCPUs (AMD EPYC).", "r²SCAN+rVV10 relaxation of the stack in our DFT code, 15 runs (193 atoms): 83 to 254 s each on 16 vCPUs (AMD EPYC, Intel Xeon).", "r²SCAN+rVV10 relaxation of the stack in our DFT code, with no result as it stopped with an error, 2 runs: 199 to 214 s each on 16 vCPUs (AMD EPYC)."]}